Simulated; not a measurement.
{"conductor": "Ir (fcc)", "boundary": "Σ5 (210)[001] symmetric tilt boundary", "disorientation_deg": 36.9, "series": ["The resistance of grain boundaries in Ir (fcc): symmetric tilt about [001]", "The resistance of grain boundaries in Ir (fcc): symmetric tilt about [11-2]", "The resistance of grain boundaries in Ir (fcc): the misorientation of the (310) twin, on other planes through [001]", "The resistance of the Σ5 (210)[001] symmetric tilt boundary in cubic conductors"], "method": "Landauer transmission at zero bias between two semi-infinite perfect crystals, from plane-wave PAW DFT in our DFT code, in r²SCAN, PBEsol, LAK (the meta-GGA of Lebeda, Aschebrock and Kümmel) and PBEsol+SOC (with spin–orbit coupling), all on one structure. The junction's potential comes from a slab of 55 atoms, with about 15 Å or more of each crystal, k-points that span 38 Å or more, a Gaussian smearing of 0.1 eV and no search for lower electronic states. The program then solved that slab again with Fermi–Dirac occupations at 300 K, on k-points that it chose for an error of 1% in the resistance (392 inequivalent ones in r²SCAN, where the table of runs counts the first run's). Each crystal's potential comes from a bulk run of its own. The plane waves fade out smoothly around 570 eV in r²SCAN, 330 eV in PBEsol, 570 eV in LAK and 330 eV in PBEsol+SOC. The conductance per area, G, is averaged over the electrons' energies at 300 K, with the atoms at rest, and is summed over 532 inequivalent k-points in r²SCAN, which the program refined. With G₁ and G₂ the perfect crystals' ballistic conductances, the specific resistance is 1/G − (1/G₁ + 1/G₂)/2, a formula that takes the arriving electrons' directions to be randomised. 1 fΩ m² is 10⁻¹⁵ Ω m².", "structure_found_by": "The clean boundary is flat, ordered and at 0 K. 5,099 trials on interatomic potentials, ranked by the learned potential PET-MAD, proposed its forms. r²SCAN relaxed the best in a periodic bicrystal, whose boundaries are about 13 Å apart, and this is the lowest that ended soundly, or the simplest that ties with it. It was then set between two perfect crystals at r²SCAN's lattice, which were held at the offset of that bicrystal's grains, and r²SCAN relaxed the 18 Å between them again, in a slab with about 7 Å or more of each.", "tests": "On 15 ordered grain boundaries in 11 conductors, 25 Å of each crystal in the slab changed the resistance by at most 0.5%. Relaxing a region about 10 Å thicker around each of those boundaries changed its resistance by at most 2%. As a second code, SIESTA with TBtrans repeated 200 of our smaller ordered boundaries in PBEsol, on the same structures and by the same formula. Of those, 95 had a guest, and 183 were drawn at random. It gave no result on 2 more. Our DFT code's whole resistance differed from SIESTA's by a median 1.3%, and by at most 20%.", "lab_check": "This method missed its lab check. As a share of what measured polycrystals show for each boundary crossed, which is itself uncertain by up to twofold, the median resistance of clean coincidence boundaries was about 90% in Al, 20% in Cu and 20% in Ni. Against less certain measurements it was about 50% in Au and 80% in Mo. Aluminium's coherent twin resisted 9 times as much as in its one measurement, in each of two programs. Earlier studies by this method missed too, as real boundaries in bulk metals resisted more than the calculated ones.", "doubts": ["Some of these results are doubtful; see the notes after them."], "results": {"r²SCAN": {"specific_resistance_fOhm_m2": 0.458, "conductance_per_fOhm_m2": 1.058, "perfect_crystal's_ballistic_conductance_per_fOhm_m2": 2.05, "percent_of_channels_reflected": 48.4, "program's_estimate_of_the_k_sum's_error_in_the_conductance_percent": 0.8}, "PBEsol": {"specific_resistance_fOhm_m2": 0.45, "conductance_per_fOhm_m2": 1.07, "perfect_crystal's_ballistic_conductance_per_fOhm_m2": 2.07, "percent_of_channels_reflected": 48.2, "program's_estimate_of_the_k_sum's_error_in_the_conductance_percent": 0.7}, "LAK": {"specific_resistance_fOhm_m2": 0.487, "conductance_per_fOhm_m2": 1.019, "perfect_crystal's_ballistic_conductance_per_fOhm_m2": 2.02, "percent_of_channels_reflected": 49.6, "program's_estimate_of_the_k_sum's_error_in_the_conductance_percent": 0.7}, "PBEsol+SOC": {"specific_resistance_fOhm_m2": 0.498, "conductance_per_fOhm_m2": 0.9911, "perfect_crystal's_ballistic_conductance_per_fOhm_m2": 1.96, "percent_of_channels_reflected": 49.4, "program's_estimate_of_the_k_sum's_error_in_the_conductance_percent": 0.8}}, "range_across_methods_as_percent_of_their_mean": 10.1, "resistivity_that_one_such_boundary_across_a_line_every_10_nm_would_add_uOhm_cm": {"r²SCAN": 4.58, "PBEsol": 4.5, "LAK": 4.87, "PBEsol+SOC": 4.98}, "copper_calculated_likewise": {"boundary": "Σ5 (210)[001] symmetric tilt boundary", "specific_resistance_fOhm_m2": {"r²SCAN": 0.142, "PBEsol": 0.14, "LAK": 0.146}, "this_boundary's_over_that": {"r²SCAN": 3.2, "PBEsol": 3.2, "LAK": 3.3}}, "the_boundary": {"about": "In r²SCAN, for the clean boundary in the periodic bicrystal. A bond joins atoms within 3.28 Å. An atom is disturbed if its neighbours lie, as a root mean square, over a tenth of the shortest bond from their places in either grain.", "lattice_constants_A": [3.845, 3.845, 3.845], "energy_J_m2": 1.634, "excess_volume_A3_per_A2": 0.4, "repeat's_area_A2": 16.5, "the_boundary's_plane_is": "a mirror", "disturbed_atoms_per_nm2": 30.3, "net_bonds_missing_per_nm2": 18.2, "shortest_distances_A": {"bicrystal": {"Ir–Ir": 2.41}, "bulk": {"Ir–Ir": 2.72}}}, "its_electrons": {"method": "r²SCAN", "percent_reflected_at_0.15_eV_below_the_Fermi_level_at_it_and_0.15_eV_above": [51, 48, 46], "least_and_most_Bader_charge_e": {"between_the_crystals": {"Ir": [-0.04, 0.01]}, "in_the_lower_crystal": {"Ir": 0.0}}}, "structure": {"repeat_in_the_plane_A": [[3.845, 0.0, 0.0], [1.9225, 4.2988, 0.0]], "lower_crystal": {"fills_the_heights_below_A": 4.04, "vectors_A": [[-3.845, 0.0, 0.0], [-1.9225, -4.2988, 0.0], [-1.9225, -1.7195, 0.8598]], "atoms_A": [["Ir", 3.845, 1.303, 7.049]]}, "atoms_between_A": [["Ir", 3.845, 2.171, 4.459], ["Ir", 1.922, 0.443, 5.335], ["Ir", 1.922, 3.022, 6.2], ["Ir", 3.845, 1.311, 7.018], ["Ir", 3.845, 3.888, 7.918], ["Ir", 1.922, 2.169, 8.78], ["Ir", 3.845, 0.471, 9.597], ["Ir", 3.845, 3.026, 10.487], ["Ir", 1.922, 1.304, 11.398], ["Ir", 1.922, 3.851, 12.068], ["Ir", 3.845, 2.089, 13.277], ["Ir", 1.922, 3.821, 14.473], ["Ir", 1.922, 1.282, 15.143], ["Ir", 3.845, 3.001, 16.051], ["Ir", 3.845, 0.443, 16.94], ["Ir", 1.922, 2.141, 17.76], ["Ir", 3.845, 3.861, 18.622], ["Ir", 3.845, 1.284, 19.52], ["Ir", 1.922, 2.995, 20.34], ["Ir", 1.922, 0.417, 21.205], ["Ir", 3.845, 2.145, 22.08]], "upper_crystal": {"fills_the_heights_above_A": 22.499, "vectors_A": [[3.845, 0.0, 0.0], [1.9225, 4.2988, 0.0], [1.9225, 1.7195, 0.8598]], "atoms_A": [["Ir", 1.922, 2.996, 20.35]]}}, "notes_on_the_results": {"doubts": ["In the transmission's longer slab r²SCAN leaves a force of 0.10 eV/Å on a relaxed atom."]}, "run_times": ["r²SCAN relaxation between two leads, in our DFT code (37 atoms): 56 s on 16 vCPUs (AMD EPYC).", "r²SCAN transmission in our DFT code (55 atoms): 7,215 s on 32 vCPUs (AMD EPYC).", "PBEsol transmission in our DFT code (55 atoms): 906 s on 32 vCPUs (AMD EPYC).", "LAK transmission in our DFT code (55 atoms): 8,160 s on 32 vCPUs (AMD EPYC).", "PBEsol+SOC transmission in our DFT code (55 atoms): 418 s on one H200."]}